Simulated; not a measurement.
{"property": "XPS core-level shifts at a defect", "host": "orthorhombic Si₂N₂O", "formula": "Si2N2O", "space_group": "Cmc2_1", "defect": "B on a site of Si", "symbol": "B_Si(-1)", "charge": -1, "series": ["Core-level shifts of the host's atoms around a guest on a site of Si in orthorhombic Si₂N₂O"], "method": "Every value is calculated by DFT, and not measured, in the plane-wave PAW program VASP 6.6.1. The cell has 160 sites, on a lattice from r²SCAN in our DFT code, with one mean-value k-point, a cutoff of 410 eV and the PAW files B_GW, N, O and Si_GW. The start is the lowest state of this charge in an earlier search of many sites, shapes and spins, in r²SCAN and HSE06. Its relaxation is in the meta-GGA r²SCAN, as a closed shell. That state's bonds, charges and core levels are used to choose at most three atoms, within 5.5 Å of the defect. On that structure, r²SCAN, the screened hybrid HSE06 and the GGA PBEsol give each one's binding energy as the difference of two total energies (ΔSCF), without and with a whole core hole. Its electron leaves the cell, the valence electrons relax, and the atoms and the other core electrons are held. The hole has no spin, and there is no spin–orbit coupling. Such an energy holds a constant of the PAW file, so only its shift is given, from a reference in the same supercell. Our own code aligns each cell with the perfect one by its far atoms' core levels, and takes out the potential of a charged defect's images, as Kumagai and Oba's point charges (Phys. Rev. B 89, 195205) in the crystal's calculated static permittivity. Bader charges are from critic2, with the smooth valence density summed in the whole density's basins, so they can differ from all-electron ones. The warm-ups start from neutral atoms' density, which in a charged cell draws a harmless warning from VASP's mixer (BRMIX).", "definitions": "A positive shift is to a higher binding energy. It's that between two peaks of one sample, with one Fermi level, in the limit of few defects. A defect that moves the Fermi level also moves all the peaks together, which isn't counted. A charged defect's own potential is counted, with no screening by free carriers or by a nearby defect of the other sign. The initial-state part is from the Kohn–Sham core level in the ground state, and the screening part is the rest, which is negative where the electrons screen the hole better than at the reference. The final state is the one that an SCF with a closed shell reached, and there are no satellites, widths or intensities. Few atoms lie beside a dilute defect, so a shift doesn't show that its peak could be seen. A small v is a vacancy.", "lab_check": "This method missed its lab check, whose mark was a mean miss of 25%. On 36 shifts of a host's atom with one or two known bonds changed, r²SCAN's mean miss was 0.63 eV, or 56% of the measured shifts' mean size (59% in HSE06 and 52% in PBEsol). Of the 34 that were measured at 0.3 eV or more, it gave 33 the right sign and 1 almost no shift, but it gave the smaller shift of Si–H in silicon the wrong sign. All are lines of O, C, Si, Ge or As, so no metal's line was checked, and none was measured at a lone defect in a bulk crystal. They are of the same bond at a surface, at an interface or in a film, where its strain, screening and charge differ. Our shift was too large in 13 of the 14 where our defect was charged (mostly O–H), and too small in 15 of the 22 where it was neutral. On 6 shifts between two forms of a guest, mostly in heavily doped or implanted samples, r²SCAN's mean miss was 2.55 eV (89%), with every sign right. Most of that miss is from two shifts in SiO₂ between forms of opposite charge, which it made about 2.5 times too large.", "known_error": "In our tests in r²SCAN, a cell about twice as large moved 35 shifts at 16 charged defects by a mean 0.02 eV (1.5% of their mean size) and at most 0.08, and 12 shifts at 6 neutral ones by a mean 0.04 eV (6%) and at most 0.15, at a deep defect in silicon. A cutoff of 600 eV with harder PAW files for the light elements moved 20 shifts by a mean 0.01 eV (0.7%). Like atoms' core levels in the perfect cells differ by up to 0.04 eV, and mostly by under 0.01, so a shift of under 0.1 eV means little. Searching 61 defects again, with three times the random moves, found a lower state at 7 of their 183 stable charges (4%).", "notes": ["B's own line isn't given, as this defect is the reference for B's other forms in this crystal.", "In our tests on a few gas molecules, the frozen core of this PAW file for Si made Si 2p shifts about 10% larger than all-electron ΔSCF's in PySCF with bonds to F or Cl, and about 20% with bonds to O."], "lines": [{"line": "O 1s", "atom": "O2", "which": "the O whose bonds the defect changes most, or one of several such, which is on or near a site of its own, 1.5 Å from the nearest part of the defect", "neighbours_in_r²SCAN": "1 B at 1.48 Å and 1 Si at 1.60 Å", "Bader_charge_in_r²SCAN_e": -1.62, "against": "the line of O in the perfect crystal", "shift_eV": {"r²SCAN": -1.56, "HSE06": -1.57, "PBEsol": -1.47}, "agreement_between_methods": "The three methods agree on the sign. They span 0.10 eV, or 7% of their mean size.", "parts_in_r²SCAN_eV": {"initial_state": -1.42, "screening": -0.14}, "alignment_and_images_included_in_r²SCAN_eV": -0.59, "reference_sites_in_r²SCAN": [{"neighbours": "2 Si at 1.63 Å", "Bader_charge_e": -1.64}]}, {"line": "N 1s", "atom": "N5", "which": "the N whose bonds the defect changes most, or one of several such, which is on or near a site of its own, 1.6 Å from the nearest part of the defect", "neighbours_in_r²SCAN": "1 B at 1.61 Å and 2 Si at 1.71 Å", "Bader_charge_in_r²SCAN_e": -2.25, "against": "the line of N in the perfect crystal", "shift_eV": {"r²SCAN": -1.3, "HSE06": -1.3, "PBEsol": -1.23}, "agreement_between_methods": "The three methods agree on the sign. They span 0.07 eV, or 5% of their mean size.", "parts_in_r²SCAN_eV": {"initial_state": -1.21, "screening": -0.09}, "alignment_and_images_included_in_r²SCAN_eV": -0.59, "reference_sites_in_r²SCAN": [{"neighbours": "3 Si at 1.72 to 1.73 Å", "Bader_charge_e": -2.31}]}, {"line": "Si 2p", "atom": "Si6", "which": "of the Si at and around the defect, the one with the largest initial-state shift, which is on or near a site of its own, 2.8 Å from the nearest part of the defect", "neighbours_in_r²SCAN": "1 O at 1.63 Å and 3 N at 1.71 to 1.74 Å", "Bader_charge_in_r²SCAN_e": 3.12, "against": "the line of Si in the perfect crystal", "shift_eV": {"r²SCAN": -0.88, "HSE06": -0.89, "PBEsol": -0.85}, "agreement_between_methods": "The three methods agree on the sign. They span 0.04 eV, or 5% of their mean size.", "parts_in_r²SCAN_eV": {"initial_state": -0.87, "screening": -0.01}, "alignment_and_images_included_in_r²SCAN_eV": -0.58, "reference_sites_in_r²SCAN": [{"neighbours": "1 O at 1.63 Å and 3 N at 1.72 to 1.73 Å", "Bader_charge_e": 3.13}]}], "structure_in_r²SCAN": {"shape": "One B lies on a 4-fold site of Si, with 1 O at 1.48 Å and 3 N at 1.60 to 1.61 Å.", "largest_force_eV_per_Å": 0.02, "triplet_above_the_closed_shell_at_this_structure_and_k_point_eV": 5.86, "nearest_and_most_shifted_atoms": {"columns": "atom, x, y and z (Å from the defect's middle), Bader charge (e), and initial-state shift (eV; N 1s, O 1s and Si 2p) from its own site in the perfect crystal, or for one of the defect's own atoms from its reference", "rows": ["B1 0.000 0.000 0.000 +2.29 –", "O2 -1.441 -0.280 0.217 -1.62 -1.42", "N3 0.333 0.117 -1.558 -2.26 -1.19", "N4 0.358 1.395 0.713 -2.26 -1.18", "N5 0.845 -1.177 0.702 -2.25 -1.21", "Si6 -0.018 1.585 -2.360 +3.12 -0.87", "Si7 -0.021 1.589 2.366 +3.12 -0.85", "Si8 1.240 -1.085 -2.362 +3.12 -0.80", "Si9 1.247 -1.090 2.357 +3.12 -0.83", "Si10 1.263 2.654 0.006 +3.12 -0.84", "Si11 1.230 -2.694 0.009 +3.12 -0.83", "Si12 -3.003 -0.026 -0.007 +3.12 -0.71", "N13 0.343 0.116 3.188 -2.31 -0.79", "N14 0.909 -2.636 -1.676 -2.31 -0.78", "O15 -1.590 1.992 -2.196 -1.64 -0.70", "N16 0.919 2.858 -1.668 -2.31 -0.75"]}, "primitive_cell_Å": ["0.0000 0.0000 4.8559", "4.4423 2.7505 0.0000", "-4.4423 2.7505 0.0000"], "supercell_matrix": [[-2, 2, 1], [-2, -2, -1], [0, -2, 1]], "nearest_image_Å": 13.5}, "run_times": ["r²SCAN relaxation in VASP, with core levels and a triplet's single point (160 atoms): 1,324 s on 16 vCPUs (AMD EPYC).", "r²SCAN relaxation of the perfect cell in VASP, with core levels (160 atoms): 292 s on 16 vCPUs (AMD EPYC).", "r²SCAN single point in VASP, and its Bader charges in critic2, 2 runs (160 atoms): 393 to 437 s each on 16 vCPUs (AMD EPYC).", "r²SCAN single points without a core hole and with each, in VASP, from a semilocal warm-up, 4 runs (160 atoms): 330 to 1,370 s each on 16 vCPUs (AMD EPYC).", "HSE06 single point without a core hole, in VASP, from a semilocal warm-up, 2 runs (160 atoms): 802 to 838 s each on 16 vCPUs (AMD EPYC).", "HSE06 single point with a core hole, in VASP, from a semilocal warm-up, 6 runs (160 atoms): 548 to 1,181 s each on 16 vCPUs (AMD EPYC, Intel Xeon).", "PBEsol single points without a core hole and with each, in VASP, from a semilocal warm-up, 4 runs (160 atoms): 149 to 360 s each on 16 vCPUs (AMD EPYC).", "PBEsol single point without a core hole, in VASP, from a semilocal warm-up (160 atoms): 70 s on 16 vCPUs (AMD EPYC)."]}